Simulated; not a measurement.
{"formula": "Y2Si2O7", "space_group": "C2/m", "property": "vacancy", "of": {"defect": "Si vacancy", "charge": 0}, "method": {"name": "r²SCAN supercell, relaxed in a fixed cell", "program": "our DFT code", "known_error": "In 25 pure metals the vacancy's energy was 0.3 eV from the measured one on average and up to 1.1 eV off, and five vacancies other than O's in compounds with a gap were 0.2 to 1.1 eV too low; no alloy or metallic compound was checked, and of magnetic compounds only two oxides, whose O vacancies were 0.3 and 0.9 eV too high."}, "notes": ["Those differ slightly, which adds to the error of any difference between the runs, and can by itself fail a check.", "It is in a supercell of 88 atoms that repeats every 10.5 Å.", "In the compound the chemical potential of Si is at most its element's, and wherever it is lower, the vacancy costs less by as much.", "Only the neutral defect was calculated, though in a crystal with a gap a charged one may cost less.", "The remaining notes are on the crystal's structure and ground state.", "The gap in r²SCAN is typically 20 to 30% too narrow, by our tests."], "caution": "Some of these results are doubtful; see the notes after them.", "structure": {"cell": {"a": 6.884, "b": 8.992, "c": 4.732, "beta": 101.8}, "sites": [["Y", "4g", 0, 0.3065, 0], ["Si", "4i", 0.2179, 0, 0.4128], ["O", "2c", 0, 0, 0.5], ["O", "4i", 0.3798, 0, 0.7144], ["O", "8j", 0.2357, 0.1489, 0.2224]], "relaxed_in": "r²SCAN", "starting_structure": "a measured one from the Crystallography Open Database"}, "values": {"formation_energy_with_its_atom_put_in_its_element_eV": 14.53, "element_as": "Si (space group Fd-3m)", "change_of_net_moment_muB": 0.0, "is_lower_by_another_search": true}, "ground_state": {"method": "r²SCAN", "program": "our DFT code", "energy_above_hull_meV_per_atom": 0, "magnetic_order": "none"}, "notes_on_the_results": {"notes": ["With no atom moved, it would take 19.10 eV in a run without spin, and perhaps far less with spin.", "Relaxing moves the nearest atoms: 4 O by 0.01 to 0.29 Å outwards. That counts only the distance from the site, and the whole move is up to 1.85 Å. The distances that shorten by 0.4 Å or more, to under 3.6 Å, are 1 O–Y from 4.04 to 2.25 Å, 2 O–O from 2.67 to 1.44 Å, 2 O–Y from 3.63 to 3.14 Å, 1 O–Y from 3.63 to 3.22 Å, 1 O–Y from 3.78 to 3.36 Å, 1 O–Y from 4.54 to 3.43 Å and 9 more, which may include new bonds.", "The crystal's gap in r²SCAN is 5.45 eV, and the vacancy leaves 4.0 electrons in it, about 0.8 eV above the valence band, and 4.0 electrons in it, about 1.4 eV above the valence band.", "A learned potential (PET-OMat) gave DFT its first guess. It also pushed the atoms around this vacancy to look for other minima, and the lowest that it reached in that way led DFT to a higher form. Six further starting structures for DFT had a new bond or two between the vacancy's anions. One of those gave the lowest form. Also relaxed: the same site from a pushed guess, 0.03 eV higher (its largest move is O's 1.62 Å, its shortest new contact is O–O at 1.41 Å and its highest filled level lies about 1.3 eV above the valence band); the same site from a starting structure with bonded anions, 0.10 eV higher (its largest move is O's 1.74 Å, its shortest new contact is O–O at 1.41 Å and its highest filled level lies about 1.1 eV above the valence band); the same site from a starting structure with bonded anions, 0.22 eV higher (its largest move is O's 0.88 Å, its shortest new contact is O–O at 1.31 Å and its highest filled level lies about 1.2 eV above the valence band); the same site from the undistorted crystal, 0.56 eV higher; the same site from a starting structure with bonded anions, 0.73 eV higher.", "Our separate study of its charges, by VASP in the same functional, gave the neutral vacancy 13.98 eV against its element. So a lower form may have been missed here, though that study's supercell and single k-point may account for a few tenths of an eV."]}, "run_times": {"this_property": ["The learned potential PET-OMat, relaxations of a supercell with a vacancy (87 atoms, 1 defect position): 1.9 min on 16 vCPUs (Intel Xeon).", "Our DFT code, r²SCAN relaxation in a fixed cell, 11 runs (9 k-points): from 44 s (87 atoms, 8 steps) to 2.8 min (87 atoms, spin-polarised, 11 steps) on 16 vCPUs (AMD EPYC), summing to 18 min.", "Our DFT code, r²SCAN single point, 21 runs (87 atoms): from 30 s (9 k-points) to 78 s (9 k-points, spin-polarised) on 16 vCPUs (AMD EPYC), summing to 18 min.", "Our DFT code, r²SCAN single point, 2 runs (11 atoms): 5 s (72 k-points) and 7 s (128 k-points) on 4 vCPUs (AMD EPYC).", "Our DFT code, r²SCAN single point, 2 runs (87 atoms, 9 k-points, spin-polarised): 3.1 to 3.8 min each on 16 vCPUs (AMD EPYC).", "Together these used 12 vCPU-hours.", "Its runs, timed or not, include those on the perfect crystal, but not any shared ones behind its element's energy."]}}